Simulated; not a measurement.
{"formula": "Sr2Bi2O2Se3", "space_group": "C2/m", "property": "point defect", "of": {"defect": "N on Se's site", "site": ["Se", "2a", 0, 0, 0]}, "method": {"name": "HSE06 supercell at one k-point, with the atoms held where r²SCAN left them after a search in PBEsol, and corrected for its size", "program": "VASP 6.6.1, with our DFT code for the band gap and the permittivities, and pydefect 0.10.1 for the correction", "known_error": "Only two deep acceptors' levels were checked, which were 0.06 and 0.13 eV deeper than measured."}, "notes": ["Charges from +1 to −1 were calculated, in a supercell of 54 atoms whose images lie 10.2 Å apart. There, at one mean-value k-point, away from Γ, VASP relaxed eleven defect structures with PBEsol, and then, with r²SCAN, the best at each charge that the defect held. A relaxation stops, often at its first step in the second functional, once it is predicted to gain under 4 meV more in the first or 8 meV in the second, and that gain is counted. One that runs out of steps may have up to 50 meV left. The size correction (after Kumagai and Oba) uses a static permittivity of 12 to 83 by axis. Of two sites it is on the one that is lowest at a charge of −1, by 0.01 eV in PBEsol. Its other charges were started only there, and on another site its levels may differ.", "Only the nearest neighbours are listed, so longer bonds may be left out.", "The remaining notes are on the crystal's structure and ground state.", "Without spin–orbit coupling, the gap in r²SCAN of a compound of Pb, Bi or Po can be far wider than the real one, as it is in PbTe and Bi₂Te₃.", "With spin–orbit coupling a gap in r²SCAN is usually too narrow, so it needn't be nearer the real one than the gap without."], "structure": {"cell": {"a": 13.566, "b": 4.101, "c": 9.581, "beta": 123.17}, "sites": [["Sr", "4i", 0.1069, 0, 0.3977], ["Bi", "4i", 0.3086, 0, 0.8624], ["O", "4i", 0.3126, 0, 0.6479], ["Se", "2a", 0, 0, 0], ["Se", "4i", 0.3714, 0, 0.2858]], "relaxed_in": "r²SCAN", "starting_structure": "a measured one from the Crystallography Open Database"}, "values": {"host_band_gap_eV": 1.69, "stable_charges": [1, -1], "transition_levels": [{"charges": "+1/-1", "above_valence_band_eV": 0.28, "below_conduction_band_eV": 1.41}]}, "ground_state": {"method": "r²SCAN", "program": "our DFT code", "energy_above_hull_meV_per_atom": 0, "magnetic_order": "none"}, "notes_on_the_results": {"notes": ["VASP then ran HSE06 on two of the defect's structures and on the perfect cell, with the atoms held. Those are the states that were stable in r²SCAN or might become so, and the hybrid hasn't tested any other charge. The valence-band top is the perfect cell's highest level, moved by r²SCAN's step from its k-point to the true top, and the gap of 1.7 eV is HSE06's by our DFT code. These values leave out spin–orbit coupling, which narrows the ground state's gap by 0.45 eV.", "As the Fermi level rises through the gap, the defect's charge goes from +1 to −1. (+1/−1) lies 0.28 eV above the valence-band top and 1.41 eV below the conduction-band bottom. It takes more than one electron at once (negative U), and there the charge 0 lies 0.27 eV higher by a hydrogen-like estimate.", "Counting from the valence-band top, the study from r²SCAN's energies, in the same gap, has (+1/−1) at 0.13 eV.", "At a charge of −1, it has 4 Bi at 2.24 to 3.15 Å, 1 Sr at 2.81 Å and 2 O at 3.19 Å, where Se had 4 Bi at 2.99 Å, 2 Sr at 3.25 Å and 4 O at 3.56 Å (of which 1 Sr is now 3.57 Å away and 2 O are now 3.82 Å away), and lies 0.4 Å off the site. At a charge of +1, it has 3 Bi at 2.19 to 3.19 Å, 2 Sr at 2.84 to 3.40 Å and 2 O at 3.19 Å, where Se had 4 Bi at 2.99 Å, 2 Sr at 3.25 Å and 4 O at 3.56 Å (of which 1 Bi is now 3.33 Å away and 2 O are now 3.82 to 3.86 Å away), and lies 0.4 Å off the site, and one Se atom has moved 0.9 Å towards the defect's site, and two Se have formed a bond of 2.45 Å.", "The remaining notes are on the crystal's structure and ground state.", "The crystal's relaxation began in space group P2_1/c with 18 atoms in the primitive cell, and ended within 0.03 Å of the higher symmetry of space group C2/m."]}, "run_times": {"this_property": ["Our DFT code, r²SCAN single point (9 atoms, 48 k-points): 8 s on 4 vCPUs (AMD EPYC).", "Our DFT code, HSE06 single point with band energies (9 atoms, 81 k-points, bands at 5 k-points): 2.6 min on 16 vCPUs (AMD EPYC).", "Our DFT code, r²SCAN single point with band energies (9 atoms, 108 k-points, bands at 4 k-points): 24 s on 4 vCPUs (AMD EPYC).", "Our DFT code, r²SCAN DFPT Γ-point phonons, permittivity and Born charges with their ground state (9 atoms, 81 k-points, 375-point k-mesh for the density and further k-points of its own for the field's response): 1.9 min on 16 vCPUs (AMD EPYC).", "pydefect, finite-size charge corrections, 20 runs: 2 to 8 s each on 4 vCPUs (AMD EPYC), summing to 66 s.", "Its runs, timed or not, include those on the perfect crystal, and the semilocal search for the defect's structures."]}}